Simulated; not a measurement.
{"formula": "Ag6IrF12", "space_group": "R-3", "property": "relaxed structure and formation energy", "method": {"name": "r²SCAN", "program": "Our DFT code, and our DFT code for spin–orbit coupling, in r²SCAN's locally collinear form", "known_error": "On oxides and halides in our tests, it missed measured formation enthalpies by 0.07 eV per atom and volumes by 1% on average. Its competing phases and elements may have used any of our builds. Put on one zero, their energies agreed within 0.13 meV per atom in nine of ten, but about one magnetic run in fifty ended in another state."}, "notes": ["A learned potential took the relaxation's first steps, and DFT finished it. No distortion of lower symmetry was looked for, except any that an order of spins or orbitals brings, so the crystal may be unstable against one.", "The hull is built from a list of measured and predicted phases of these elements, in the same method. Most of those were relaxed by a learned potential and then loosely by DFT, which in a few left the potential's cell as it was.", "In our tests the cohesive energies of 22 transition metals missed by 0.4 eV per atom on average, and a compound carries its elements' errors in proportion.", "The states at the Fermi level are averaged over about 0.1 eV.", "A label such as F1 counts that element's sites, in the structure's order.", "The formation energy is relative to fcc Ag, fcc Ir and F₂ molecules.", "Our list of phases has no other structure of this formula, so none was compared.", "Without a U, r²SCAN can turn an insulating oxide or halide with moments into a metal.", "The magnetic orders were compared without spin–orbit coupling, which is strong on Ir, and can change which is lowest.", "r²SCAN can give a metal moments that are too large, or that the real one lacks, and can choose the wrong order."], "caution": "Some of these results are doubtful; see the notes after them.", "values": {"formation_energy_eV_per_atom": -1.383, "energy_above_hull_meV_per_atom": 0, "cohesive_energy_eV_per_atom": 3.22, "band_gap_eV": 0.0, "states_at_fermi_level_per_eV_per_atom": 0.39, "unenhanced_sommerfeld_coefficient_mJ_per_K2_per_mol_of_atoms": 0.91, "density_g_per_cm3": 6.26, "volume_Å3_per_atom": 14.91, "magnetic_order": "ferromagnetic", "kind_of_order_is_decided_in_this_method": false, "net_moment_μB_per_formula_unit": 3.0, "formation_energy_with_spin_orbit_eV_per_atom": -1.397, "band_gap_with_spin_orbit_eV": 0.0, "states_at_fermi_level_with_spin_orbit_per_eV_per_atom": 0.35, "dimensions_of_bonding": 3, "is_polar": false, "nearest_neighbours_Å": {"Ir–F": 1.94, "Ag–F": 2.18}, "neighbours": {"Ag": "7 F at 2.18 to 2.68 Å", "Ir": "6 F at 1.94 Å [IrF₆ octahedron, angles 86 to 94°]", "F1": "4 Ag at 2.18 to 2.48 Å", "F2": "1 Ir at 1.94 Å and 3 Ag (1 at 2.50, 1 at 2.66 and 1 at 2.68 Å)"}, "shortest_distances_of_other_pairs_Å": {"Ag–Ag": 3.61, "Ag–Ir": 3.73}, "lowest_mixture_of_other_formulas": [{"formula": "AgIrF6", "space_group": "R-3", "share_of_atoms": 0.421, "formation_energy_eV_per_atom": -1.606, "structure_is_from": "OQMD"}, {"formula": "Ag3F4", "space_group": "I-42d", "share_of_atoms": 0.368, "formation_energy_eV_per_atom": -1.241, "structure_is_by_analogy": true}, {"formula": "AgF", "space_group": "P6_3/mmc", "share_of_atoms": 0.21, "formation_energy_eV_per_atom": -1.159, "structure_is_from": "our own calculations"}], "energy_above_that_mixture_meV_per_atom": -6}, "structure": {"cell": {"a": 10.037, "c": 9.741}, "sites": [["Ag", "18f", 0.0386, 0.2497, 0.6487], ["Ir", "3a", 0, 0, 0], ["F", "18f", 0.0197, 0.2273, 0.395], ["F", "18f", 0.0559, 0.1841, 0.8932]], "relaxed_in": "r²SCAN", "before_relaxation": {"source": "a calculated one from the Open Quantum Materials Database", "space_group": "R-3", "cell": {"a": 9.936, "c": 9.569}, "sites": [["Ag", "18f", 0.0385, 0.2512, 0.6492], ["Ir", "3a", 0, 0, 0], ["F", "18f", 0.0211, 0.2239, 0.3946], ["F", "18f", 0.057, 0.1886, 0.8918]]}}, "notes_on_the_results": {"notes": ["The values with spin–orbit coupling rest on a further run, with no atom moved and the spins started along c. All the others leave it out. In our tests on six compounds, our DFT code and VASP differed by 0.01 eV per atom on average in the coupling's effect on the formation energy. The states vary steeply with energy near the Fermi level, so their average can be far from the density at that level itself.", "Another state ties with parallel spins, which are shown by convention.", "Through its 7 F, Ag shares edges with 8 Ag and 1 Ir, and corners with 2 Ag and 1 Ir. Through its 6 F, Ir shares edges with 6 Ag, and corners with 6 Ag.", "The AgF in the mixture lies 20 meV per atom below a measured form, which is in space group Fm-3m (COD 9008598).", "The relaxed crystal is itself among the listed phases, one from OQMD.", "The magnetic order is undecided, since the lowest states are too close to rank with confidence.", "The Ir ions lie on a symmetry axis and, by a rough count from the net moment, may have their d level partly filled, and no run started from a Jahn–Teller distortion that alternates from ion to ion. So r²SCAN could have missed a gap that needs such a distortion, or an order of the orbitals or charges.", "Spin–orbit coupling takes its largest spin moment from 0.50 to 0.20 μB.", "With spin–orbit coupling, Ir's spin density can point many ways within each atom, and r²SCAN has no unique form for that. The run with it takes the locally collinear form, which follows the spin's direction at each point. The gap and Ir's spin can depend strongly on that choice, and on the code. The projected form, which is our DFT code's default and takes only the spin along one axis, tends to give narrower gaps, and the multicollinear form wider ones. None is known to be the most accurate. We haven't tested this form's energies or densities of states against another code."]}, "run_times": {"relaxation_and_ground_state": ["The learned potential PET-MAD, first guess at the structure, which DFT may not use (19 atoms): 12 s on 4 vCPUs (Intel Xeon).", "Our DFT code, r²SCAN single point, 15 runs: from 13 s (19 atoms, 5×5×5 k-mesh, light settings) to 4.9 min (19 atoms, 5×5×5 k-mesh, spin-polarised, light settings) on 4 vCPUs, summing to 27 min.", "Our DFT code, r²SCAN single point, 2 runs (spin-polarised, light settings): 4 s (38 atoms, 4×4×4 k-mesh) and 4 s (19 atoms, 5×5×5 k-mesh) on one H100 GPU.", "Our DFT code, r²SCAN single point, 4 runs (19 atoms, 5×5×5 k-mesh, spin-polarised, light settings): 38 to 93 s each on 16 vCPUs, summing to 4.2 min.", "Our DFT code, r²SCAN relaxation, 2 runs (19 atoms, 160 k-points, spin-polarised): 89 s (5 steps) and 2.4 min (6 steps) on 4 vCPUs.", "Our DFT code, r²SCAN relaxation, 2 runs (19 atoms, spin-polarised, 2 steps): 4 s (320 k-points) and 4 s (160 k-points) on one H100 GPU.", "Our DFT code, r²SCAN relaxation, 3 runs (spin-polarised): from 30 s (19 atoms, 324 k-points, 2 steps) to 78 s (38 atoms, 162 k-points, 5 steps) on 16 vCPUs (AMD EPYC), summing to 2.4 min.", "Our DFT code, r²SCAN single point with band energies (19 atoms, 324 k-points, bands at 156 k-points, spin-polarised): 4 s on one H100 GPU.", "Our DFT code, r²SCAN single point with band energies (19 atoms, 324 k-points, bands at 6 k-points, spin-polarised): 29 s on 16 vCPUs (AMD EPYC).", "Our DFT code, r²SCAN single point (19 atoms, 81 k-points, with the density of states on a finer mesh, spin-polarised): 1.8 min on 16 vCPUs (Intel Xeon).", "Our DFT code, r²SCAN+SOC single point (19 atoms, 81 k-points, with the density of states on a finer mesh): 6.4 min on 16 vCPUs (Intel Xeon).", "Together these used 6.2 vCPU-hours and 21 s of an H100."]}}